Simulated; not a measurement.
{"formula": "BaGeSi", "space_group": "P-6m2", "property": "relaxed structure and formation energy", "method": {"name": "r²SCAN", "program": "dft", "known_error": "On alloys and other crystals with few anions or none in our tests, it missed measured formation enthalpies by 0.05 eV per atom and volumes by 1.5% on average. Its competing phases and elements may have used any of our builds. Put on one zero, their energies agreed within 0.13 meV per atom in nine of ten, but about one magnetic run in fifty ended in another state."}, "notes": ["A learned potential took the relaxation's first steps, and DFT finished it. No distortion of lower symmetry was looked for, except any that an order of spins or orbitals brings, so the crystal may be unstable against one.", "The hull is built from a list of measured and predicted phases of these elements, in the same method. Most of those were relaxed by a learned potential and then loosely by DFT, which in a few left the potential's cell as it was.", "The states at the Fermi level are averaged over about 0.1 eV.", "The formation energy is relative to bcc Ba, diamond Ge and diamond Si."], "values": {"formation_energy_eV_per_atom": -0.44, "energy_above_hull_meV_per_atom": 103, "cohesive_energy_eV_per_atom": 3.97, "band_gap_eV": 0.0, "states_at_fermi_level_per_eV_per_atom": 0.54, "unenhanced_sommerfeld_coefficient_mJ_per_K2_per_mol_of_atoms": 1.27, "density_g_per_cm3": 4.89, "volume_Å3_per_atom": 26.92, "magnetic_order": "none", "dimensions_of_bonding": 3, "is_polar": false, "nearest_neighbours_Å": {"Ge–Si": 2.5, "Ba–Ge": 3.53}, "neighbours": {"Ba": "6 Ge at 3.53 Å, 6 Si at 3.53 Å and 6 Ba at 4.33 Å", "Ge": "3 Si at 2.50 Å and 6 Ba at 3.53 Å", "Si": "3 Ge at 2.50 Å and 6 Ba at 3.53 Å"}, "lowest_mixture_of_other_formulas": [{"formula": "BaGe2", "space_group": "Pnma", "share_of_atoms": 0.5, "formation_energy_eV_per_atom": -0.631, "structure_is_from": "the Materials Project"}, {"formula": "BaSi2", "space_group": "Pnma", "share_of_atoms": 0.5, "formation_energy_eV_per_atom": -0.456, "structure_is_from": "the Materials Project"}], "energy_above_that_mixture_meV_per_atom": 103}, "structure": {"cell": {"a": 4.329, "c": 4.976}, "sites": [["Ba", "1a", 0, 0, 0], ["Ge", "1d", "1/3", "2/3", 0.5], ["Si", "1f", "2/3", "1/3", 0.5]], "relaxed_in": "r²SCAN", "before_relaxation": {"source": "a calculated one from the Open Quantum Materials Database", "space_group": "P-6m2", "cell": {"a": 4.38, "c": 4.958}, "sites": [["Ba", "1a", 0, 0, 0], ["Ge", "1d", "1/3", "2/3", 0.5], ["Si", "1f", "2/3", "1/3", 0.5]]}}, "notes_on_the_results": {"notes": ["Another structure of this formula, one from the Materials Project in space group P2_13, lies 57 meV per atom below the crystal. That structure has a formation energy of −0.497 eV per atom and 26.6 Å³ per atom, and is listed with 12 atoms in its primitive cell. On its own mesh of k-points, that structure's gap is 0.3 eV in r²SCAN (a full calculation, which looks between those k-points, may find it up to 1 eV narrower, or closed).", "No lower state came from starting with parallel or opposed spins. The first, coarse run had moments, which died in the relaxation."]}, "run_times": {"relaxation_and_ground_state": ["The learned potential PET-MAD, first guess at the structure, which DFT may not use (3 atoms): 12 s on 4 vCPUs (AMD EPYC).", "r²SCAN single point, 8 runs: from 5 s (3 atoms, 8×8×8 k-mesh, light settings) to 20 s (6 atoms, 256 k-points, spin-polarised, light settings) on 4 vCPUs (Intel Xeon), summing to 88 s.", "r²SCAN relaxation, 2 runs (3 atoms, 648 k-points, spin-polarised, 4 steps): 10 to 15 s each on 4 vCPUs.", "r²SCAN relaxation (3 atoms, 3,328 k-points, 5 steps): 16 s on 16 vCPUs (Intel Xeon).", "r²SCAN single point with band energies (3 atoms, 648 k-points, bands at 209 k-points): 10 s on 4 vCPUs (Intel Xeon).", "Together these used 13 vCPU-minutes."]}}